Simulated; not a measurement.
{"formula": "Gd2SiO5", "space_group": "C2/c", "property": "vacancy", "of": {"defect": "Si vacancy", "charge": 0}, "method": {"name": "r²SCAN supercell, relaxed in a fixed cell", "program": "dft", "known_error": "In 25 pure metals the vacancy's energy was 0.3 eV from the measured one on average and up to 1.1 eV off, and five vacancies other than O's in compounds with a gap were 0.2 to 1.1 eV too low; no alloy or metallic compound was checked, and of magnetic compounds only two oxides, whose O vacancies were 0.3 and 0.9 eV too high."}, "notes": ["It is in an antiferromagnetic supercell of 96 atoms that repeats every 10.6 Å.", "In the compound the chemical potential of Si is at most its element's, and wherever it is lower, the vacancy costs less by as much.", "Only the neutral defect was calculated, though in a crystal with a gap a charged one may cost less.", "The remaining notes are on the crystal's structure and ground state.", "The gap in r²SCAN is typically 20 to 30% too narrow, by our tests.", "r²SCAN can choose the wrong magnetic order, or give one to a crystal that really has none."], "caution": "Some of these results are doubtful; see the notes after them.", "structure": {"cell": {"a": 14.57, "b": 6.811, "c": 10.578, "beta": 122.15}, "sites": [["Gd", "8f", 0.0369, 0.246, 0.4641], ["Gd", "8f", 0.1422, 0.1253, 0.8338], ["Si", "8f", 0.1806, 0.4102, 0.3089], ["O", "8f", 0.0181, 0.0947, 0.8978], ["O", "8f", 0.0909, 0.4966, 0.6465], ["O", "8f", 0.1186, 0.2138, 0.3174], ["O", "8f", 0.1987, 0.4367, 0.9388], ["O", "8f", 0.2049, 0.1433, 0.6729]], "relaxed_in": "r²SCAN", "starting_structure": "a calculated one from the Open Quantum Materials Database"}, "values": {"formation_energy_with_its_atom_put_in_its_element_eV": 13.15, "the_same_with_no_atom_moved_eV": 15.78, "element_as": "Si (space group Fd-3m)", "change_of_net_moment_muB": 2.0}, "ground_state": {"method": "r²SCAN", "program": "dft", "energy_above_hull_meV_per_atom": 0, "magnetic_order": "antiferromagnetic"}, "notes_on_the_results": {"notes": ["Relaxing moves the nearest atoms: 4 O by between 0.15 Å inwards and 0.39 Å outwards. That counts only the distance from the site, and the whole move is up to 1.12 Å. The distances that shorten by 0.4 Å or more, to under 3.6 Å, are 1 Gd–O from 3.05 to 2.38 Å, 1 O–O from 2.67 to 1.31 Å, 1 Gd–O from 4.02 to 3.28 Å, 1 Gd–O from 4.33 to 3.48 Å, 1 O–O from 3.07 to 2.52 Å, 1 O–O from 3.53 to 2.85 Å and 3 more, which may include new bonds.", "The crystal's gap in r²SCAN is 4.90 eV, and the vacancy leaves 2.0 electrons in it, about 0.5 eV above the valence band, and 2.0 empty states in it, about 1.9 eV above the valence band. Further empty levels lie down to about 0.2 eV under the conduction band, and further filled levels lie up to about 0.3 eV above the valence band.", "Many real oxides, nitrides and halides trap a hole on one or two anions beside a cation's vacancy, and a functional without exact exchange tends to spread it. So such a vacancy's empty levels may lie much deeper in the gap, and nothing here shows that it is a shallow acceptor.", "A learned potential (PET-OMat) gave DFT its first guess. It also pushed the atoms around this vacancy to look for other minima, and the lowest that it reached in that way led DFT to the form that counts. Such a search can miss a still lower one. Ten further starting structures for DFT had a new bond or two between the vacancy's anions, or one anion moved into the empty site. Those gave no clearly lower form. Also relaxed: the same site from a starting structure with bonded anions, 0.23 eV higher (its largest move is O's 1.60 Å, its shortest new contact is O–O at 1.46 Å and its highest filled level lies about 1.5 eV above the valence band); the same site from a starting structure with an anion in the empty site, 0.41 eV higher (its largest move is O's 1.07 Å, its shortest new contact is O–O at 1.32 Å and its highest filled level lies about 0.6 eV above the valence band); the same site from a starting structure with an anion in the empty site, 0.43 eV higher (its largest move is O's 1.55 Å, its shortest new contact is O–O at 1.29 Å and its highest filled level lies about 0.7 eV above the valence band); the same site from a starting structure with bonded anions, 0.55 eV higher; the same site from a starting structure with bonded anions, 0.87 eV higher; the same site from a starting structure with bonded anions, 0.90 eV higher; the same site from a starting structure with bonded anions, 1.10 eV higher; the same site from its first guess, 1.59 eV higher; the same site from the undistorted crystal, 1.65 eV higher."]}, "run_times": {"this_property": ["The learned potential PET-OMat, relaxations of a supercell with a vacancy (95 atoms, 1 defect position): 2.5 min on 16 vCPUs (AMD EPYC).", "r²SCAN relaxation in a fixed cell, 14 runs (4 k-points, spin-polarised): from 71 s (96 atoms, 5 steps) to 4.7 min (95 atoms, 24 steps) on 16 vCPUs (AMD EPYC), summing to 37 min.", "r²SCAN single point, 3 runs (spin-polarised): from 29 s (32 atoms, 48 k-points) to 2.5 min (95 atoms, 16 k-points) on 16 vCPUs (AMD EPYC), summing to 4.0 min.", "r²SCAN single point (32 atoms, 12 k-points, spin-polarised): 34 s on 4 vCPUs (AMD EPYC).", "Together these used 12 vCPU-hours.", "Its runs, timed or not, include those on the perfect crystal, but not any shared ones behind its element's energy."]}}